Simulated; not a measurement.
{"formula": "ErCoGa5", "space_group": "P4/mmm", "property": "Bader charges", "method": {"name": "r²SCAN, with Bader's analysis of the density", "program": "our DFT code", "known_error": "In our tests on ten compounds of lanthanides with 4f in the core, our DFT code's charge on the lanthanide was 0.03 to 0.08 e higher than VASP's, and no other element's differed by more."}, "notes": ["Sites are numbered by element in the order of the structure's list, and are given only where an element's atoms differ by 0.05 e or more.", "A Bader charge is not an oxidation state: in a salt it's usually smaller, and in an alloy it also counts how the atoms share the space.", "Our own script averages the atoms' charges, and gives any maximum of the density on a bond between two like atoms of a non-metal or metalloid to those atoms.", "Electrons between the atoms, as in an electride, count as an atom's unless the density has a maximum there.", "The remaining notes are on the crystal's structure and ground state.", "Er is calculated as trivalent, with its 4f electrons held in the core, so their moment and levels are left out. Its PAW file is pslibrary's, regenerated with an added f projector that was set by agreement with VASP."], "structure": {"cell": {"a": 4.164, "c": 6.718}, "sites": [["Er", "1a", 0, 0, 0], ["Co", "1b", 0, 0, 0.5], ["Ga", "1c", 0.5, 0.5, 0], ["Ga", "4i", 0, 0.5, 0.3104]], "relaxed_in": "r²SCAN", "starting_structure": "a calculated one from the Materials Project"}, "values": {"mean_charges_e": {"Er": 1.4, "Co": -0.57, "Ga": -0.17}, "charges_of_unlike_sites_e": {"Ga1": -0.53, "Ga2": -0.07}, "mean_basin_volumes_Å3": {"Er": 15.0, "Co": 13.8, "Ga": 17.5}}, "ground_state": {"method": "r²SCAN", "program": "our DFT code", "energy_above_hull_meV_per_atom": 0, "magnetic_order_without_4f_moments": "none"}, "run_times": {"this_property": ["Our DFT code, r²SCAN single point with Bader charges (7 atoms, 720 k-points): 32 s on 4 vCPUs (AMD EPYC)."]}}